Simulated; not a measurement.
{"formula": "MgTe", "space_group": "P6_3/mmc", "property": "point defect", "of": {"defect": "Li on Mg's site"}, "method": {"name": "r²SCAN+rVV10 supercell at one k-point, searched from several starting structures in PBEsol, corrected for its size, and set against HSE06's band edges", "program": "VASP 6.6.1, with our DFT code for the band edges and the permittivity, and pydefect 0.10.1 for the correction", "known_error": "Twenty-four acceptors' levels were 0.26 eV from measured ones on average, and mostly too deep; formation energies were 0.5 eV off for Schottky and Frenkel pairs, nearly all in halides, and a like calculation of neutral oxygen vacancies was 0.8 eV off."}, "notes": ["Charges from +1 to −1 were calculated, in a supercell of 48 atoms whose images lie 10.8 Å apart. There, at one mean-value k-point, away from Γ, VASP relaxed six defect structures with PBEsol, and then, with r²SCAN+rVV10, the best at each charge that the defect held. A relaxation stops, often at its first step in the second functional, once it is predicted to gain under 4 meV more in the first or 8 meV in the second, and that gain is counted. One that runs out of steps may have up to 50 meV left. The size correction (after Kumagai and Oba) uses a static permittivity of 16.5 to 19.9 by axis.", "Only the nearest neighbours are listed, so longer bonds may be left out.", "The remaining notes are on the crystal's structure and ground state.", "The gap in r²SCAN+rVV10 is typically 20 to 30% too narrow, by our tests.", "With spin–orbit coupling a gap in r²SCAN+rVV10 is usually too narrow, so it needn't be nearer the real one than the gap without."], "caution": "The crystal's structure or ground state is in some doubt; see the notes after the results.", "structure": {"cell": {"a": 4.191, "c": 6.839}, "sites": [["Mg", "2a", 0, 0, 0], ["Te", "2c", "1/3", "2/3", 0.25]], "relaxed_in": "r²SCAN+rVV10", "starting_structure": "a calculated one from the Open Quantum Materials Database"}, "values": {"host_band_gap_eV": 1.51, "stable_charges": [0, -1], "transition_levels": [{"charges": "0/-1", "above_valence_band_eV": 0.02, "below_conduction_band_eV": 1.49, "kind": "shallow acceptor"}], "formation_energy_with_fermi_level_at_valence_band_top_eV": {"0": 0.78, "-1": 0.8}, "formation_energy_with_fermi_level_in_mid_gap_eV": 0.04, "growth_for_these_energies": {"favours_the_defect": "most", "chemical_potentials_from_elements_at_0_K_eV": {"Li": -1.7, "Mg": -1.88}, "in_equilibrium_with": ["solid MgTe₂ from the Materials Project", "solid Li₂Te from the Materials Project"]}}, "ground_state": {"method": "r²SCAN+rVV10", "program": "our DFT code", "energy_above_hull_meV_per_atom": 23, "magnetic_order": "none"}, "notes_on_the_results": {"notes": ["Aligned by the mean electrostatic potential, HSE06's valence-band top lies 0.25 eV below r²SCAN+rVV10's, and its conduction-band bottom 0.09 eV below r²SCAN+rVV10's, whose gap is 1.34 eV with the supercell's settings. These values leave out spin–orbit coupling, which narrows the ground state's gap by 0.25 eV. Unless it is said below, a deep level stays put while those edges move, so its depth changes by that edge's shift.", "The level (0/−1) is shallow: no deeper state of its hole was found by a search that began in PBEsol, and a hydrogen-like model with a calculated band mass of 0.45 free-electron masses binds it by roughly 0.02 eV.", "At a charge of −1, it has 6 Te at 2.97 to 3.00 Å and 2 Mg at 3.35 Å, where Mg had 6 Te at 2.96 Å and 2 Mg at 3.42 Å.", "With the Fermi level less than 0.71 eV below the conduction-band bottom its energy is below zero, so it would form until it had pushed the Fermi level back.", "The remaining notes are on the crystal's structure and ground state.", "The crystal lies 23 meV per atom above another structure of this formula, a measured one (COD 1538744) in space group P6_3mc."]}, "run_times": {"this_property": ["Our DFT code, r²SCAN single point, 2 runs (4 atoms): 4 s (144 k-points) and 6 s (486 k-points) on 4 vCPUs (AMD EPYC).", "Our DFT code, r²SCAN single point with band energies, 3 runs (4 atoms): from 3 s (144 k-points, bands at 21 k-points) to 7 s (144 k-points, bands at 65 k-points) on 4 vCPUs (AMD EPYC), summing to 15 s.", "Our DFT code, HSE06 single point with band energies (4 atoms, 196 k-points, bands at 2 k-points): 23 s on 16 vCPUs (AMD EPYC).", "Our DFT code, r²SCAN DFPT Γ-point phonons, permittivity and Born charges with their ground state (4 atoms, 196 k-points, 600-point k-mesh for the density and further k-points of its own for the field's response): 49 s on 4 vCPUs (AMD EPYC).", "pydefect, finite-size charge corrections, 5 runs: 2 to 4 s each on 4 vCPUs, summing to 13 s.", "Its runs, timed or not, include those on the perfect crystal, and any on an element, but not those behind its hull of competing phases."]}}